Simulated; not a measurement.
{"formula": "FeAlH3", "space_group": "Cmcm", "property": "spin–orbit splittings at the band edges", "method": {"name": "r²SCAN with spin–orbit coupling", "program": "dft", "known_error": "In our tests on 11 semiconductors with no atom heavier than tellurium, r²SCAN's split-off energies were typically 5% under the measured ones (in Carrier and Wei, arXiv:cond-mat/0403409), while its gaps are usually too narrow, and its spin splittings have had only one test against measurement (Sakano et al., arXiv:1205.3005)."}, "notes": ["The bands, and so the gap, were made self-consistent with spin–orbit coupling, with no atom moved.", "The crystal has an inversion, which with time reversal keeps every level twofold, so no band's spins are split.", "Coordinates of k are in the reciprocal axes of the conventional cell."], "caution": "The crystal's structure or ground state is in some doubt; see the notes after the results.", "structure": {"cell": {"a": 2.801, "b": 12.616, "c": 4.09}, "sites": [["Fe", "4c", 0, 0.0819, 0.25], ["Al", "4c", 0, 0.4212, 0.25], ["H", "4c", 0, 0.643, 0.25], ["H", "8f", 0, 0.1731, 0.0037]], "relaxed_in": "r²SCAN+rVV10", "starting_structure": "a calculated one from the Alexandria database"}, "values": {"r²SCAN_gap_without_the_coupling_eV": 0.31, "r²SCAN_gap_with_the_coupling_eV": 0.31, "valence_top_at": "near k = (0.52, 0.02, 0)", "conduction_bottom_at": "near k = (0.48, 0.02, 0)", "valence_spin_splitting_meV": 0, "valence_spin_splitting_coefficient_α_eV_Å": 0, "conduction_spin_splitting_meV": 0, "conduction_spin_splitting_coefficient_α_eV_Å": 0}, "ground_state": {"method": "r²SCAN+rVV10", "program": "dft", "energy_above_hull_meV_per_atom": 86, "magnetic_order": "none"}, "notes_on_the_results": {"notes": ["Without the coupling, neither edge is a threefold level that lies clear of the other bands, so no split-off energy is given.", "The remaining notes are on the crystal's structure and ground state.", "In r²SCAN+rVV10, a gap as narrow as this crystal's is often half the real one, or less."]}, "run_times": {"this_property": ["r²SCAN single point, 2 runs (10 atoms): 6 s (120 k-points) and 11 s (560 k-points) on 4 vCPUs (Intel Xeon).", "r²SCAN single point with band energies (10 atoms, 336 k-points, bands at 291 k-points): 8 s on 16 vCPUs (Intel Xeon).", "r²SCAN single point with band energies (10 atoms, 336 k-points, bands at 20 k-points): 6 s on 4 vCPUs (Intel Xeon).", "r²SCAN+SOC single point with band energies (10 atoms, 240 k-points, with a search for the band edges over many further k-points): 5 s on 16 vCPUs (Intel Xeon).", "Together these used 5.0 vCPU-minutes."]}}